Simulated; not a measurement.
{"material": "amorphous Ga₀.₇Al₀.₃O₁.₀₉N₀.₂₇ on GaN", "family": "amorphous insulators on GaN and silicon carbide", "design": {"channel": "GaN", "host": "Ga", "guest": "Al", "share": 0.3, "nitrogen": 0.2}, "what": "one periodic stack of amorphous Ga₀.₇Al₀.₃O₁.₀₉N₀.₂₇ and GaN(0001), with two interfaces", "formula": "Al17Ga160H18N137O69", "method": "Quenched from the melt with the learned potential PET-MAD, and partly relaxed in r²SCAN with the channel's inner planes held. The barriers use this stack's line-up, HSE06 edges for the channel, and dielectric-dependent PBE0 edges for the vibrating glass. The channel is two mirrored halves, whose backs are capped with hydrogen and face each other across a gap.", "check_against_measurements": {"summary": "Barriers for holes were compared with 18 photoemission values from three groups, mostly of simple oxides on GaN. A change of insulator within one group's values was 0.63 eV off, against 1.03 eV for predicting no change, but among the metal oxides alone it was hardly better than predicting no change. Barriers for electrons failed the same check (1.6 eV off, no better than no change), and oxynitrides, the interface's own dipole and the other properties are unchecked.", "properties": {"barrier for holes": {"bar": "missed, with an error in a change of 0.63 eV, where 0.5 was allowed and predicting no change gives 1.03", "least_change_taken_as_resolved": "0.65 eV"}}, "failed": {"barrier for electrons": "an error in a change of 1.63 eV, against a bar of 0.50 and 1.60 for predicting no change"}}, "known_limit": "Against 12 measured cases on GaN and SiC, ten of this method's conduction edges were within about 0.8 eV, as often high as low. MgO's was about 3 eV too low, and that of an oxide of Al and Ti 1.5 eV too high. So a change in the barrier for electrons between insulators was no better than predicting none.", "caveats": ["By our own rule, a cell is partly crystallised if its cations' strongest Bragg peak is over half a perfect crystal's. Glassy ones have 0.15 to 0.4 of it, and some lie between.", "The hybrid's gaps of these glasses can miss those of real films by about 2 eV either way. Silica's is 9.9 eV against a measured 8.9 (Afanas'ev and Stesmans, 2000), and MgO's barriers on GaN are 2.3 eV for holes and 0.1 for electrons, against a measured 1.2 and 2.8 (Supardan and colleagues, 2019)."], "against_photoemission": "This very pair wasn't compared. In the check's Ga₂O₃ on GaN, the insulator's conduction edge over the channel's valence edge is 0.38 eV below one group's measured value, and the barrier for holes is within 0.1 eV of one group's measured value. Nitrogen moves the valence edge, and this design may miss by another amount.", "quench_ps": 14.1, "partly_crystallised": false, "strongest_bragg_peak_of_the_cations": 0.237, "barriers_ev": {"electrons": 0.714, "holes": 0.474}, "r2scan_gap_at_one_k_point_ev": 1.157, "largest_force_left_ev_angstrom": 0.048, "structure_from_learned_potential": {"lattice_angstrom": [[9.567, 5.524, 0.0], [-9.567, 5.524, 0.0], [0.0, 0.0, 48.173]], "sites_fractional": [["Ga", 0.0011, 0.4983, 0.5827], ["Ga", 0.1602, 0.8247, 0.5858], ["Ga", 0.0027, 0.0016, 0.5819], ["Ga", 0.1698, 0.3357, 0.5811], ["Ga", 0.3373, 0.6666, 0.5822], ["Ga", 0.3356, 0.1653, 0.5838], ["Ga", 0.4993, 0.4976, 0.5799], ["Ga", 0.6707, 0.8332, 0.5824], ["Ga", 0.4968, 0.9924, 0.5816], ["Ga", 0.6675, 0.3275, 0.5786], ["Ga", 0.8297, 0.6579, 0.5816], ["Ga", 0.8348, 0.1662, 0.5799], ["N", 0.1694, 0.6654, 0.5697], ["N", 0.328, 0.9946, 0.5705], ["N", 0.1698, 0.1663, 0.5694], ["N", 0.3352, 0.5005, 0.5681], ["N", 0.5035, 0.8299, 0.5685], ["N", 0.4989, 0.3298, 0.5684], ["N", 0.6675, 0.6656, 0.5691], ["N", 0.8356, 0.9985, 0.5688], ["N", 0.6639, 0.1591, 0.5676], ["N", 0.8348, 0.4965, 0.5679], ["N", 0.9964, 0.8296, 0.5705], ["N", 0.0024, 0.333, 0.5681], ["Ga", 0.1671, 0.6669, 0.5291], ["Ga", 0.3319, 0.999, 0.5294], ["Ga", 0.1675, 0.1667, 0.5287], ["Ga", 0.3332, 0.5006, 0.5279], ["Ga", 0.5004, 0.8328, 0.5283], ["Ga", 0.4989, 0.3321, 0.528], ["Ga", 0.6672, 0.6672, 0.5283], ["Ga", 0.8336, 0.9995, 0.5282], ["Ga", 0.666, 0.165, 0.5276], ["Ga", 0.8342, 0.4999, 0.5278], ["Ga", 0.0004, 0.8329, 0.5291], ["Ga", 0.0005, 0.3339, 0.5281], ["N", 0.0, 0.5, 0.5152], ["N", 0.1667, 0.8333, 0.5152], ["N", 0.0, 0.0, 0.5152], ["N", 0.1667, 0.3333, 0.5152], ["N", 0.3333, 0.6667, 0.5152], ["N", 0.3333, 0.1667, 0.5152], ["N", 0.5, 0.5, 0.5152], ["N", 0.6667, 0.8333, 0.5152], ["N", 0.5, 0.0, 0.5152], ["N", 0.6667, 0.3333, 0.5152], ["N", 0.8333, 0.6667, 0.5152], ["N", 0.8333, 0.1667, 0.5152], ["Ga", 0.0, 0.5, 0.4746], ["Ga", 0.1667, 0.8333, 0.4746], ["Ga", 0.0, 0.0, 0.4746], ["Ga", 0.1667, 0.3333, 0.4746], ["Ga", 0.3333, 0.6667, 0.4746], ["Ga", 0.3333, 0.1667, 0.4746], ["Ga", 0.5, 0.5, 0.4746], ["Ga", 0.6667, 0.8333, 0.4746], ["Ga", 0.5, 0.0, 0.4746], ["Ga", 0.6667, 0.3333, 0.4746], ["Ga", 0.8333, 0.6667, 0.4746], ["Ga", 0.8333, 0.1667, 0.4746], ["N", 0.1667, 0.6667, 0.4613], ["N", 0.3333, 1.0, 0.4613], ["N", 0.1667, 0.1667, 0.4613], ["N", 0.3333, 0.5, 0.4613], ["N", 0.5, 0.8333, 0.4613], ["N", 0.5, 0.3333, 0.4613], ["N", 0.6667, 0.6667, 0.4613], ["N", 0.8333, 1.0, 0.4613], ["N", 0.6667, 0.1667, 0.4613], ["N", 0.8333, 0.5, 0.4613], ["N", 0.0, 0.8333, 0.4613], ["N", 1.0, 0.3333, 0.4613], ["Ga", 0.1667, 0.6667, 0.4207], ["Ga", 0.3333, 1.0, 0.4207], ["Ga", 0.1667, 0.1667, 0.4207], ["Ga", 0.3333, 0.5, 0.4207], ["Ga", 0.5, 0.8333, 0.4207], ["Ga", 0.5, 0.3333, 0.4207], ["Ga", 0.6667, 0.6667, 0.4207], ["Ga", 0.8333, 1.0, 0.4207], ["Ga", 0.6667, 0.1667, 0.4207], ["Ga", 0.8333, 0.5, 0.4207], ["Ga", 0.0, 0.8333, 0.4207], ["Ga", 1.0, 0.3333, 0.4207], ["N", 0.0, 0.5, 0.4074], ["N", 0.1667, 0.8333, 0.4074], ["N", 0.0, 0.0, 0.4074], ["N", 0.1667, 0.3333, 0.4074], ["N", 0.3333, 0.6667, 0.4074], ["N", 0.3333, 0.1667, 0.4074], ["N", 0.5, 0.5, 0.4074], ["N", 0.6667, 0.8333, 0.4074], ["N", 0.5, 0.0, 0.4074], ["N", 0.6667, 0.3333, 0.4074], ["N", 0.8333, 0.6667, 0.4074], ["N", 0.8333, 0.1667, 0.4074], ["Ga", 0.0, 0.5, 0.3668], ["Ga", 0.1667, 0.8333, 0.3668], ["Ga", 0.0, 0.0, 0.3668], ["Ga", 0.1667, 0.3333, 0.3668], ["Ga", 0.3333, 0.6667, 0.3668], ["Ga", 0.3333, 0.1667, 0.3668], ["Ga", 0.5, 0.5, 0.3668], ["Ga", 0.6667, 0.8333, 0.3668], ["Ga", 0.5, 0.0, 0.3668], ["Ga", 0.6667, 0.3333, 0.3668], ["Ga", 0.8333, 0.6667, 0.3668], ["Ga", 0.8333, 0.1667, 0.3668], ["N", 0.1667, 0.6667, 0.3535], ["N", 0.3333, 1.0, 0.3535], ["N", 0.1667, 0.1667, 0.3535], ["N", 0.3333, 0.5, 0.3535], ["N", 0.5, 0.8333, 0.3535], ["N", 0.5, 0.3333, 0.3535], ["N", 0.6667, 0.6667, 0.3535], ["N", 0.8333, 1.0, 0.3535], ["N", 0.6667, 0.1667, 0.3535], ["N", 0.8333, 0.5, 0.3535], ["N", 0.0, 0.8333, 0.3535], ["N", 1.0, 0.3333, 0.3535], ["H", 0.3333, 1.0, 0.3323], ["H", 0.1667, 0.1667, 0.3323], ["H", 0.3333, 0.5, 0.3323], ["H", 0.5, 0.8333, 0.3323], ["H", 0.6667, 0.6667, 0.3323], ["H", 0.6667, 0.1667, 0.3323], ["H", 0.8333, 0.5, 0.3323], ["H", 0.0, 0.8333, 0.3323], ["H", 1.0, 0.3333, 0.3323], ["Ga", 0.0047, 0.5014, 0.9995], ["Ga", 0.171, 0.8343, 0.9995], ["Ga", 0.0005, 0.0004, 0.0003], ["Ga", 0.1675, 0.3378, 0.9998], ["Ga", 0.3348, 0.6688, 0.9946], ["Ga", 0.3373, 0.1698, 0.9993], ["Ga", 0.5009, 0.4989, 0.0008], ["Ga", 0.6666, 0.831, 0.0025], ["Ga", 0.5023, 0.0036, 0.9991], ["Ga", 0.6701, 0.3366, 0.0022], ["Ga", 0.8369, 0.6684, 0.0008], ["Ga", 0.8366, 0.1663, 0.0005], ["N", 0.1704, 0.6684, 0.0126], ["N", 0.3357, 0.0029, 0.0127], ["N", 0.1694, 0.17, 0.0122], ["N", 0.3349, 0.504, 0.012], ["N", 0.4987, 0.8342, 0.0124], ["N", 0.5017, 0.334, 0.0142], ["N", 0.6681, 0.665, 0.014], ["N", 0.8345, 0.9992, 0.0142], ["N", 0.6698, 0.1676, 0.0131], ["N", 0.8374, 0.5024, 0.014], ["N", 0.0048, 0.8356, 0.0131], ["N", 0.0003, 0.333, 0.0135], ["Ga", 0.1678, 0.6669, 0.053], ["Ga", 0.3337, 0.0004, 0.0535], ["Ga", 0.1675, 0.1675, 0.0533], ["Ga", 0.3334, 0.5017, 0.053], ["Ga", 0.4983, 0.8326, 0.0531], ["Ga", 0.5, 0.3335, 0.0543], ["Ga", 0.667, 0.6661, 0.0543], ["Ga", 0.8339, 0.0002, 0.0543], ["Ga", 0.6669, 0.1661, 0.0539], ["Ga", 0.8346, 0.5006, 0.0541], ["Ga", 0.0011, 0.8336, 0.0538], ["Ga", 0.0, 0.3335, 0.0539], ["N", 0.0, 0.5, 0.0672], ["N", 0.1667, 0.8333, 0.0672], ["N", 0.0, 0.0, 0.0672], ["N", 0.1667, 0.3333, 0.0672], ["N", 0.3333, 0.6667, 0.0672], ["N", 0.3333, 0.1667, 0.0672], ["N", 0.5, 0.5, 0.0672], ["N", 0.6667, 0.8333, 0.0672], ["N", 0.5, 0.0, 0.0672], ["N", 0.6667, 0.3333, 0.0672], ["N", 0.8333, 0.6667, 0.0672], ["N", 0.8333, 0.1667, 0.0672], ["Ga", 0.0, 0.5, 0.1078], ["Ga", 0.1667, 0.8333, 0.1078], ["Ga", 0.0, 0.0, 0.1078], ["Ga", 0.1667, 0.3333, 0.1078], ["Ga", 0.3333, 0.6667, 0.1078], ["Ga", 0.3333, 0.1667, 0.1078], ["Ga", 0.5, 0.5, 0.1078], ["Ga", 0.6667, 0.8333, 0.1078], ["Ga", 0.5, 0.0, 0.1078], ["Ga", 0.6667, 0.3333, 0.1078], ["Ga", 0.8333, 0.6667, 0.1078], ["Ga", 0.8333, 0.1667, 0.1078], ["N", 0.1667, 0.6667, 0.1211], ["N", 0.3333, 1.0, 0.1211], ["N", 0.1667, 0.1667, 0.1211], ["N", 0.3333, 0.5, 0.1211], ["N", 0.5, 0.8333, 0.1211], ["N", 0.5, 0.3333, 0.1211], ["N", 0.6667, 0.6667, 0.1211], ["N", 0.8333, 1.0, 0.1211], ["N", 0.6667, 0.1667, 0.1211], ["N", 0.8333, 0.5, 0.1211], ["N", 0.0, 0.8333, 0.1211], ["N", 1.0, 0.3333, 0.1211], ["Ga", 0.1667, 0.6667, 0.1617], ["Ga", 0.3333, 1.0, 0.1617], ["Ga", 0.1667, 0.1667, 0.1617], ["Ga", 0.3333, 0.5, 0.1617], ["Ga", 0.5, 0.8333, 0.1617], ["Ga", 0.5, 0.3333, 0.1617], ["Ga", 0.6667, 0.6667, 0.1617], ["Ga", 0.8333, 1.0, 0.1617], ["Ga", 0.6667, 0.1667, 0.1617], ["Ga", 0.8333, 0.5, 0.1617], ["Ga", 0.0, 0.8333, 0.1617], ["Ga", 1.0, 0.3333, 0.1617], ["N", 0.0, 0.5, 0.175], ["N", 0.1667, 0.8333, 0.175], ["N", 0.0, 0.0, 0.175], ["N", 0.1667, 0.3333, 0.175], ["N", 0.3333, 0.6667, 0.175], ["N", 0.3333, 0.1667, 0.175], ["N", 0.5, 0.5, 0.175], ["N", 0.6667, 0.8333, 0.175], ["N", 0.5, 0.0, 0.175], ["N", 0.6667, 0.3333, 0.175], ["N", 0.8333, 0.6667, 0.175], ["N", 0.8333, 0.1667, 0.175], ["Ga", 0.0, 0.5, 0.2157], ["Ga", 0.1667, 0.8333, 0.2157], ["Ga", 0.0, 0.0, 0.2157], ["Ga", 0.1667, 0.3333, 0.2157], ["Ga", 0.3333, 0.6667, 0.2157], ["Ga", 0.3333, 0.1667, 0.2157], ["Ga", 0.5, 0.5, 0.2157], ["Ga", 0.6667, 0.8333, 0.2157], ["Ga", 0.5, 0.0, 0.2157], ["Ga", 0.6667, 0.3333, 0.2157], ["Ga", 0.8333, 0.6667, 0.2157], ["Ga", 0.8333, 0.1667, 0.2157], ["N", 0.1667, 0.6667, 0.2289], ["N", 0.3333, 1.0, 0.2289], ["N", 0.1667, 0.1667, 0.2289], ["N", 0.3333, 0.5, 0.2289], ["N", 0.5, 0.8333, 0.2289], ["N", 0.5, 0.3333, 0.2289], ["N", 0.6667, 0.6667, 0.2289], ["N", 0.8333, 1.0, 0.2289], ["N", 0.6667, 0.1667, 0.2289], ["N", 0.8333, 0.5, 0.2289], ["N", 0.0, 0.8333, 0.2289], ["N", 1.0, 0.3333, 0.2289], ["H", 0.3333, 1.0, 0.2501], ["H", 0.1667, 0.1667, 0.2501], ["H", 0.3333, 0.5, 0.2501], ["H", 0.5, 0.8333, 0.2501], ["H", 0.6667, 0.6667, 0.2501], ["H", 0.6667, 0.1667, 0.2501], ["H", 0.8333, 0.5, 0.2501], ["H", 0.0, 0.8333, 0.2501], ["H", 1.0, 0.3333, 0.2501], ["O", 0.2193, 0.3161, 0.8098], ["N", 0.5018, 0.4744, 0.8581], ["O", 0.395, 0.563, 0.7252], ["O", 0.1815, 0.8533, 0.9596], ["Ga", 0.5127, 0.0146, 0.689], ["Ga", 0.4635, 0.5357, 0.8937], ["N", 0.1778, 0.3516, 0.6208], ["O", 0.9871, 0.4927, 0.9618], ["O", 0.6781, 0.0378, 0.8637], ["O", 0.3822, 0.5103, 0.6737], ["N", 0.4985, 0.9815, 0.621], ["Ga", 0.0039, 0.3443, 0.6342], ["Ga", 0.9693, 0.6866, 0.644], ["O", 0.685, 0.3516, 0.9634], ["O", 0.9186, 0.7981, 0.7646], ["Ga", 0.938, 0.7984, 0.803], ["O", 0.518, 0.1488, 0.867], ["Ga", 0.8263, 0.0172, 0.8516], ["Ga", 0.0083, 0.1749, 0.944], ["Ga", 0.8305, 0.6424, 0.8971], ["N", 0.5081, 0.0106, 0.9583], ["N", 0.0977, 0.9783, 0.8057], ["O", 0.4648, 0.7061, 0.8841], ["N", 0.1406, 0.8061, 0.6248], ["Ga", 0.3843, 0.3422, 0.9394], ["Ga", 0.6643, 0.9799, 0.9495], ["Ga", 0.6695, 0.6641, 0.948], ["Al", 0.2942, 0.4843, 0.7919], ["N", 0.4251, 0.1429, 0.7802], ["O", 0.1158, 0.1397, 0.9179], ["O", 0.991, 0.1812, 0.7709], ["O", 0.9012, 0.5444, 0.6714], ["Ga", 0.8461, 0.837, 0.6955], ["Al", 0.6808, 0.6411, 0.8471], ["O", 0.3874, 0.8987, 0.9079], ["O", 0.6926, 0.8496, 0.6219], ["O", 0.8061, 0.6149, 0.62], ["Ga", 0.1594, 0.1859, 0.6365], ["O", 0.6912, 0.1744, 0.8169], ["Ga", 0.9833, 0.5628, 0.7094], ["Ga", 0.6592, 0.1549, 0.6326], ["Al", 0.8488, 0.6369, 0.7464], ["N", 0.3783, 0.0397, 0.6702], ["O", 0.149, 0.343, 0.961], ["O", 0.9042, 0.8075, 0.6597], ["O", 0.9826, 0.0019, 0.7217], ["O", 0.1479, 0.3202, 0.7223], ["O", 0.8284, 0.981, 0.6728], ["O", 0.8028, 0.5939, 0.8596], ["Ga", 0.0242, 0.9838, 0.8951], ["O", 0.2161, 0.9795, 0.7467], ["Ga", 0.6097, 0.2389, 0.7914], ["Al", 0.3073, 0.7449, 0.8231], ["Ga", 0.641, 0.463, 0.6324], ["N", 0.987, 0.8168, 0.9078], ["O", 0.3355, 0.6045, 0.8178], ["Al", 0.5685, 0.0667, 0.8407], ["N", 0.8403, 0.6683, 0.9606], ["O", 0.9656, 0.4237, 0.8081], ["Al", 0.6445, 0.8018, 0.8926], ["O", 0.685, 0.2002, 0.9157], ["Ga", 0.0647, 0.5899, 0.7841], ["Ga", 0.634, 0.5296, 0.7905], ["Ga", 0.2929, 0.3486, 0.6983], ["O", 0.1701, 0.5757, 0.9042], ["O", 0.3852, 0.67, 0.6205], ["Ga", 0.8549, 0.4861, 0.832], ["Ga", 0.8597, 0.3408, 0.9021], ["Al", 0.15, 0.2737, 0.8918], ["O", 0.9199, 0.4204, 0.8654], ["O", 0.9854, 0.088, 0.8723], ["O", 0.0015, 0.0302, 0.6213], ["O", 0.4489, 0.4908, 0.7796], ["O", 0.8502, 0.1605, 0.7184], ["Ga", 0.3157, 0.7368, 0.8874], ["Ga", 0.4059, 0.1357, 0.7408], ["Ga", 0.5461, 0.2011, 0.9431], ["Ga", 0.4993, 0.483, 0.7416], ["O", 0.4002, 0.3082, 0.7233], ["O", 0.8365, 0.131, 0.9615], ["Al", 0.3362, 0.8471, 0.9455], ["O", 0.6745, 0.4093, 0.8119], ["O", 0.648, 0.3092, 0.617], ["Ga", 0.0084, 0.8393, 0.9469], ["Al", 0.8427, 0.5024, 0.9512], ["O", 0.7353, 0.8195, 0.8607], ["Al", 0.041, 0.898, 0.7382], ["O", 0.3769, 0.1988, 0.9614], ["O", 0.573, 0.3622, 0.6652], ["O", 0.1692, 0.3922, 0.8637], ["N", 0.5404, 0.1095, 0.7225], ["N", 0.3058, 0.4217, 0.9157], ["Ga", 0.7367, 0.3609, 0.6793], ["Al", 0.2101, 0.5027, 0.7317], ["Ga", 0.348, 0.5001, 0.6362], ["O", 0.513, 0.5023, 0.962], ["Ga", 0.31, 0.9267, 0.6403], ["O", 0.1492, 0.5749, 0.7079], ["Ga", 0.309, 0.3787, 0.844], ["O", 0.4326, 0.9092, 0.8324], ["O", 0.9431, 0.7435, 0.7152], ["Al", 0.1045, 0.5053, 0.8692], ["O", 0.1875, 0.5125, 0.7677], ["N", 0.6716, 0.5171, 0.7535], ["N", 0.6593, 0.6543, 0.9084], ["O", 0.2049, 0.6781, 0.8552], ["O", 0.7328, 0.6924, 0.8122], ["O", 0.9957, 0.4921, 0.6206], ["Ga", 0.7263, 0.2195, 0.7323], ["Al", 0.8523, 0.9143, 0.6417], ["Ga", 0.2536, 0.9724, 0.788], ["O", 0.9781, 0.5879, 0.7507], ["O", 0.8053, 0.3969, 0.7145], ["O", 0.6643, 0.8204, 0.9636], ["O", 0.6674, 0.7079, 0.7041], ["N", 0.4977, 0.8392, 0.6768], ["O", 0.4893, 0.2907, 0.9147], ["O", 0.9986, 0.9955, 0.9619], ["Al", 0.4004, 0.2021, 0.6591], ["O", 0.841, 0.4944, 0.9147], ["Al", 0.9958, 0.1624, 0.7346], ["O", 0.2553, 0.2207, 0.6701], ["Ga", 0.5247, 0.838, 0.6387], ["O", 0.2726, 0.229, 0.8695], ["Ga", 0.0708, 0.1315, 0.8016], ["Al", 0.8481, 0.1456, 0.6813], ["Ga", 0.8711, 0.2343, 0.7968], ["Ga", 0.4983, 0.689, 0.6947], ["O", 0.9014, 0.1056, 0.8188], ["O", 0.6698, 0.9449, 0.9124], ["Ga", 0.5766, 0.0417, 0.8952], ["O", 0.4992, 0.4889, 0.619], ["O", 0.9577, 0.6447, 0.8096], ["O", 0.9978, 0.2939, 0.9118], ["O", 0.7608, 0.255, 0.7689], ["Al", 0.2114, 0.5067, 0.9364], ["O", 0.3208, 0.171, 0.6231], ["N", 0.7045, 0.1786, 0.6703], ["O", 0.0074, 0.267, 0.6667], ["N", 0.3164, 0.6759, 0.9556], ["O", 0.2229, 0.7755, 0.7938], ["Ga", 0.4582, 0.2748, 0.8762], ["O", 0.8331, 0.1868, 0.6179]]}, "structure_after_r2scan": {"lattice_angstrom": [[9.567, 5.524, 0.0], [-9.567, 5.524, 0.0], [0.0, 0.0, 48.173]], "sites_fractional": [["Ga", 1.0, 0.4978, 0.5831], ["Ga", 0.1585, 0.8242, 0.5864], ["Ga", 0.0007, 0.001, 0.5823], ["Ga", 0.1681, 0.335, 0.5815], ["Ga", 0.3363, 0.666, 0.5826], ["Ga", 0.334, 0.1653, 0.5843], ["Ga", 0.4979, 0.4974, 0.5804], ["Ga", 0.6689, 0.8326, 0.5828], ["Ga", 0.4954, 0.9919, 0.5821], ["Ga", 0.6665, 0.3272, 0.5791], ["Ga", 0.8283, 0.6575, 0.582], ["Ga", 0.8331, 0.1658, 0.5802], ["N", 0.1685, 0.6653, 0.57], ["N", 0.3269, 0.9948, 0.5708], ["N", 0.1682, 0.1657, 0.5696], ["N", 0.3339, 0.5, 0.5683], ["N", 0.5023, 0.8296, 0.5687], ["N", 0.4978, 0.3298, 0.5686], ["N", 0.6661, 0.6651, 0.5692], ["N", 0.8339, 0.9981, 0.5689], ["N", 0.6625, 0.1589, 0.5678], ["N", 0.8337, 0.4962, 0.5681], ["N", 0.9952, 0.8293, 0.5707], ["N", 0.0009, 0.3324, 0.5682], ["Ga", 0.1672, 0.667, 0.5293], ["Ga", 0.3317, 0.9991, 0.5297], ["Ga", 0.1673, 0.1667, 0.5289], ["Ga", 0.3331, 0.5005, 0.5281], ["Ga", 0.5004, 0.8328, 0.5285], ["Ga", 0.4987, 0.3321, 0.5282], ["Ga", 0.6671, 0.6671, 0.5285], ["Ga", 0.8334, 0.9995, 0.5284], ["Ga", 0.6658, 0.165, 0.5278], ["Ga", 0.8343, 0.5, 0.5281], ["Ga", 0.0001, 0.8329, 0.5294], ["Ga", 0.0005, 0.334, 0.5282], ["N", 0.0, 0.5, 0.5152], ["N", 0.1667, 0.8333, 0.5152], ["N", 0.0, 0.0, 0.5152], ["N", 0.1667, 0.3333, 0.5152], ["N", 0.3333, 0.6667, 0.5152], ["N", 0.3333, 0.1667, 0.5152], ["N", 0.5, 0.5, 0.5152], ["N", 0.6667, 0.8333, 0.5152], ["N", 0.5, 0.0, 0.5152], ["N", 0.6667, 0.3333, 0.5152], ["N", 0.8333, 0.6667, 0.5152], ["N", 0.8333, 0.1667, 0.5152], ["Ga", 0.0, 0.5, 0.4746], ["Ga", 0.1667, 0.8333, 0.4746], ["Ga", 0.0, 0.0, 0.4746], ["Ga", 0.1667, 0.3333, 0.4746], ["Ga", 0.3333, 0.6667, 0.4746], ["Ga", 0.3333, 0.1667, 0.4746], ["Ga", 0.5, 0.5, 0.4746], ["Ga", 0.6667, 0.8333, 0.4746], ["Ga", 0.5, 0.0, 0.4746], ["Ga", 0.6667, 0.3333, 0.4746], ["Ga", 0.8333, 0.6667, 0.4746], ["Ga", 0.8333, 0.1667, 0.4746], ["N", 0.1667, 0.6667, 0.4613], ["N", 0.3333, 1.0, 0.4613], ["N", 0.1667, 0.1667, 0.4613], ["N", 0.3333, 0.5, 0.4613], ["N", 0.5, 0.8333, 0.4613], ["N", 0.5, 0.3333, 0.4613], ["N", 0.6667, 0.6667, 0.4613], ["N", 0.8333, 1.0, 0.4613], ["N", 0.6667, 0.1667, 0.4613], ["N", 0.8333, 0.5, 0.4613], ["N", 0.0, 0.8333, 0.4613], ["N", 1.0, 0.3333, 0.4613], ["Ga", 0.1667, 0.6667, 0.4207], ["Ga", 0.3333, 1.0, 0.4207], ["Ga", 0.1667, 0.1667, 0.4207], ["Ga", 0.3333, 0.5, 0.4207], ["Ga", 0.5, 0.8333, 0.4207], ["Ga", 0.5, 0.3333, 0.4207], ["Ga", 0.6667, 0.6667, 0.4207], ["Ga", 0.8333, 1.0, 0.4207], ["Ga", 0.6667, 0.1667, 0.4207], ["Ga", 0.8333, 0.5, 0.4207], ["Ga", 0.0, 0.8333, 0.4207], ["Ga", 1.0, 0.3333, 0.4207], ["N", 0.0, 0.5, 0.4074], ["N", 0.1667, 0.8333, 0.4074], ["N", 0.0, 0.0, 0.4074], ["N", 0.1667, 0.3333, 0.4074], ["N", 0.3333, 0.6667, 0.4074], ["N", 0.3333, 0.1667, 0.4074], ["N", 0.5, 0.5, 0.4074], ["N", 0.6667, 0.8333, 0.4074], ["N", 0.5, 0.0, 0.4074], ["N", 0.6667, 0.3333, 0.4074], ["N", 0.8333, 0.6667, 0.4074], ["N", 0.8333, 0.1667, 0.4074], ["Ga", 0.0, 0.5, 0.3668], ["Ga", 0.1667, 0.8333, 0.3668], ["Ga", 0.0, 0.0, 0.3668], ["Ga", 0.1667, 0.3333, 0.3668], ["Ga", 0.3333, 0.6667, 0.3668], ["Ga", 0.3333, 0.1667, 0.3668], ["Ga", 0.5, 0.5, 0.3668], ["Ga", 0.6667, 0.8333, 0.3668], ["Ga", 0.5, 0.0, 0.3668], ["Ga", 0.6667, 0.3333, 0.3668], ["Ga", 0.8333, 0.6667, 0.3668], ["Ga", 0.8333, 0.1667, 0.3668], ["N", 0.1667, 0.6667, 0.3535], ["N", 0.3333, 1.0, 0.3535], ["N", 0.1667, 0.1667, 0.3535], ["N", 0.3333, 0.5, 0.3535], ["N", 0.5, 0.8333, 0.3535], ["N", 0.5, 0.3333, 0.3535], ["N", 0.6667, 0.6667, 0.3535], ["N", 0.8333, 1.0, 0.3535], ["N", 0.6667, 0.1667, 0.3535], ["N", 0.8333, 0.5, 0.3535], ["N", 0.0, 0.8333, 0.3535], ["N", 1.0, 0.3333, 0.3535], ["H", 0.3333, 1.0, 0.3323], ["H", 0.1667, 0.1667, 0.3323], ["H", 0.3333, 0.5, 0.3323], ["H", 0.5, 0.8333, 0.3323], ["H", 0.6667, 0.6667, 0.3323], ["H", 0.6667, 0.1667, 0.3323], ["H", 0.8333, 0.5, 0.3323], ["H", 0.0, 0.8333, 0.3323], ["H", 1.0, 0.3333, 0.3323], ["Ga", 0.0035, 0.5032, 0.9997], ["Ga", 0.1698, 0.8358, 0.9996], ["Ga", 0.0001, 0.002, 0.0005], ["Ga", 0.1667, 0.3397, 0.9999], ["Ga", 0.334, 0.6708, 0.9949], ["Ga", 0.3364, 0.1717, 0.9995], ["Ga", 0.5005, 0.5006, 0.0009], ["Ga", 0.6665, 0.8331, 0.0025], ["Ga", 0.5012, 0.0055, 0.9993], ["Ga", 0.6695, 0.3383, 0.0023], ["Ga", 0.836, 0.6705, 0.001], ["Ga", 0.8359, 0.1679, 0.0008], ["N", 0.1695, 0.6701, 0.0128], ["N", 0.3347, 0.0045, 0.0129], ["N", 0.1689, 0.1719, 0.0123], ["N", 0.3346, 0.5055, 0.0121], ["N", 0.4987, 0.8362, 0.0126], ["N", 0.5014, 0.3357, 0.0143], ["N", 0.6674, 0.6669, 0.0141], ["N", 0.8343, 0.0011, 0.0143], ["N", 0.6693, 0.1693, 0.0132], ["N", 0.8366, 0.5042, 0.0142], ["N", 0.0043, 0.8372, 0.0134], ["N", 0.9995, 0.3347, 0.0136], ["Ga", 0.1677, 0.6672, 0.0531], ["Ga", 0.3335, 0.0005, 0.0535], ["Ga", 0.1674, 0.1678, 0.0534], ["Ga", 0.3333, 0.5018, 0.0531], ["Ga", 0.4982, 0.8329, 0.0532], ["Ga", 0.4999, 0.3336, 0.0543], ["Ga", 0.6668, 0.6663, 0.0544], ["Ga", 0.8337, 0.0002, 0.0544], ["Ga", 0.6668, 0.1663, 0.0539], ["Ga", 0.8345, 0.5008, 0.0542], ["Ga", 0.0011, 0.8338, 0.0539], ["Ga", 0.9999, 0.3337, 0.0539], ["N", 0.0, 0.5, 0.0672], ["N", 0.1667, 0.8333, 0.0672], ["N", 0.0, 0.0, 0.0672], ["N", 0.1667, 0.3333, 0.0672], ["N", 0.3333, 0.6667, 0.0672], ["N", 0.3333, 0.1667, 0.0672], ["N", 0.5, 0.5, 0.0672], ["N", 0.6667, 0.8333, 0.0672], ["N", 0.5, 0.0, 0.0672], ["N", 0.6667, 0.3333, 0.0672], ["N", 0.8333, 0.6667, 0.0672], ["N", 0.8333, 0.1667, 0.0672], ["Ga", 0.0, 0.5, 0.1078], ["Ga", 0.1667, 0.8333, 0.1078], ["Ga", 0.0, 0.0, 0.1078], ["Ga", 0.1667, 0.3333, 0.1078], ["Ga", 0.3333, 0.6667, 0.1078], ["Ga", 0.3333, 0.1667, 0.1078], ["Ga", 0.5, 0.5, 0.1078], ["Ga", 0.6667, 0.8333, 0.1078], ["Ga", 0.5, 0.0, 0.1078], ["Ga", 0.6667, 0.3333, 0.1078], ["Ga", 0.8333, 0.6667, 0.1078], ["Ga", 0.8333, 0.1667, 0.1078], ["N", 0.1667, 0.6667, 0.1211], ["N", 0.3333, 1.0, 0.1211], ["N", 0.1667, 0.1667, 0.1211], ["N", 0.3333, 0.5, 0.1211], ["N", 0.5, 0.8333, 0.1211], ["N", 0.5, 0.3333, 0.1211], ["N", 0.6667, 0.6667, 0.1211], ["N", 0.8333, 1.0, 0.1211], ["N", 0.6667, 0.1667, 0.1211], ["N", 0.8333, 0.5, 0.1211], ["N", 0.0, 0.8333, 0.1211], ["N", 1.0, 0.3333, 0.1211], ["Ga", 0.1667, 0.6667, 0.1617], ["Ga", 0.3333, 1.0, 0.1617], ["Ga", 0.1667, 0.1667, 0.1617], ["Ga", 0.3333, 0.5, 0.1617], ["Ga", 0.5, 0.8333, 0.1617], ["Ga", 0.5, 0.3333, 0.1617], ["Ga", 0.6667, 0.6667, 0.1617], ["Ga", 0.8333, 1.0, 0.1617], ["Ga", 0.6667, 0.1667, 0.1617], ["Ga", 0.8333, 0.5, 0.1617], ["Ga", 0.0, 0.8333, 0.1617], ["Ga", 1.0, 0.3333, 0.1617], ["N", 0.0, 0.5, 0.175], ["N", 0.1667, 0.8333, 0.175], ["N", 0.0, 0.0, 0.175], ["N", 0.1667, 0.3333, 0.175], ["N", 0.3333, 0.6667, 0.175], ["N", 0.3333, 0.1667, 0.175], ["N", 0.5, 0.5, 0.175], ["N", 0.6667, 0.8333, 0.175], ["N", 0.5, 0.0, 0.175], ["N", 0.6667, 0.3333, 0.175], ["N", 0.8333, 0.6667, 0.175], ["N", 0.8333, 0.1667, 0.175], ["Ga", 0.0, 0.5, 0.2157], ["Ga", 0.1667, 0.8333, 0.2157], ["Ga", 0.0, 0.0, 0.2157], ["Ga", 0.1667, 0.3333, 0.2157], ["Ga", 0.3333, 0.6667, 0.2157], ["Ga", 0.3333, 0.1667, 0.2157], ["Ga", 0.5, 0.5, 0.2157], ["Ga", 0.6667, 0.8333, 0.2157], ["Ga", 0.5, 0.0, 0.2157], ["Ga", 0.6667, 0.3333, 0.2157], ["Ga", 0.8333, 0.6667, 0.2157], ["Ga", 0.8333, 0.1667, 0.2157], ["N", 0.1667, 0.6667, 0.2289], ["N", 0.3333, 1.0, 0.2289], ["N", 0.1667, 0.1667, 0.2289], ["N", 0.3333, 0.5, 0.2289], ["N", 0.5, 0.8333, 0.2289], ["N", 0.5, 0.3333, 0.2289], ["N", 0.6667, 0.6667, 0.2289], ["N", 0.8333, 1.0, 0.2289], ["N", 0.6667, 0.1667, 0.2289], ["N", 0.8333, 0.5, 0.2289], ["N", 0.0, 0.8333, 0.2289], ["N", 1.0, 0.3333, 0.2289], ["H", 0.3333, 1.0, 0.2501], ["H", 0.1667, 0.1667, 0.2501], ["H", 0.3333, 0.5, 0.2501], ["H", 0.5, 0.8333, 0.2501], ["H", 0.6667, 0.6667, 0.2501], ["H", 0.6667, 0.1667, 0.2501], ["H", 0.8333, 0.5, 0.2501], ["H", 0.0, 0.8333, 0.2501], ["H", 1.0, 0.3333, 0.2501], ["O", 0.2102, 0.3177, 0.8105], ["N", 0.4955, 0.477, 0.8585], ["O", 0.3876, 0.5609, 0.7256], ["O", 0.1796, 0.8557, 0.9599], ["Ga", 0.5084, 0.0156, 0.6896], ["Ga", 0.4591, 0.5395, 0.894], ["N", 0.1739, 0.3503, 0.6211], ["O", 0.9845, 0.4974, 0.9622], ["O", 0.6731, 0.0423, 0.8641], ["O", 0.376, 0.5084, 0.674], ["N", 0.496, 0.9799, 0.6214], ["Ga", 0.0002, 0.3424, 0.6346], ["Ga", 0.9647, 0.6867, 0.6446], ["O", 0.6838, 0.3541, 0.9637], ["O", 0.9097, 0.7987, 0.765], ["Ga", 0.929, 0.7999, 0.8034], ["O", 0.5112, 0.1506, 0.8677], ["Ga", 0.82, 0.0199, 0.852], ["Ga", 0.0051, 0.1812, 0.9439], ["Ga", 0.8261, 0.6464, 0.8971], ["N", 0.506, 0.0134, 0.9587], ["N", 0.0888, 0.9798, 0.8066], ["O", 0.4604, 0.71, 0.8848], ["N", 0.1374, 0.8058, 0.6254], ["Ga", 0.3831, 0.3462, 0.9395], ["Ga", 0.6617, 0.9828, 0.9497], ["Ga", 0.6684, 0.6677, 0.948], ["Al", 0.2856, 0.4854, 0.7923], ["N", 0.4166, 0.1417, 0.7812], ["O", 0.1113, 0.1435, 0.9182], ["O", 0.9835, 0.1833, 0.7714], ["O", 0.8963, 0.5444, 0.6719], ["Ga", 0.8398, 0.8362, 0.6959], ["Al", 0.6743, 0.6432, 0.8474], ["O", 0.3836, 0.9021, 0.9082], ["O", 0.6888, 0.8474, 0.6221], ["O", 0.8021, 0.6134, 0.6203], ["Ga", 0.1542, 0.1847, 0.6372], ["O", 0.6818, 0.1745, 0.8172], ["Ga", 0.9756, 0.5635, 0.7104], ["Ga", 0.6563, 0.1535, 0.6331], ["Al", 0.8395, 0.6365, 0.7471], ["N", 0.3727, 0.0389, 0.6708], ["O", 0.1458, 0.3473, 0.9614], ["O", 0.8992, 0.8066, 0.6601], ["O", 0.9748, 0.0023, 0.7222], ["O", 0.1409, 0.3202, 0.7228], ["O", 0.8215, 0.9798, 0.6731], ["O", 0.7969, 0.5968, 0.8599], ["Ga", 0.0223, 0.9882, 0.8951], ["O", 0.2075, 0.9772, 0.7475], ["Ga", 0.6019, 0.2411, 0.7917], ["Al", 0.2997, 0.7465, 0.8235], ["Ga", 0.6372, 0.4608, 0.6329], ["N", 0.9822, 0.8209, 0.908], ["O", 0.3275, 0.6058, 0.8183], ["Al", 0.5607, 0.0679, 0.8412], ["N", 0.8386, 0.6716, 0.961], ["O", 0.9576, 0.4248, 0.8089], ["Al", 0.6403, 0.8058, 0.8931], ["O", 0.6809, 0.2034, 0.9161], ["Ga", 0.0566, 0.5911, 0.7846], ["Ga", 0.6247, 0.53, 0.7914], ["Ga", 0.2869, 0.3475, 0.699], ["O", 0.1678, 0.5806, 0.9046], ["O", 0.3821, 0.6683, 0.6207], ["Ga", 0.847, 0.4878, 0.832], ["Ga", 0.8547, 0.3446, 0.9023], ["Al", 0.1458, 0.277, 0.8922], ["O", 0.9141, 0.423, 0.8662], ["O", 0.979, 0.0907, 0.8729], ["O", 0.997, 0.0288, 0.6216], ["O", 0.44, 0.4911, 0.7803], ["O", 0.8434, 0.1605, 0.7187], ["Ga", 0.3117, 0.7418, 0.8869], ["Ga", 0.3981, 0.132, 0.7416], ["Ga", 0.544, 0.205, 0.9431], ["Ga", 0.4906, 0.479, 0.7426], ["O", 0.3912, 0.3047, 0.7241], ["O", 0.8338, 0.1332, 0.962], ["Al", 0.3341, 0.8501, 0.9455], ["O", 0.6655, 0.4098, 0.813], ["O", 0.6449, 0.3077, 0.6173], ["Ga", 0.0062, 0.8423, 0.947], ["Al", 0.84, 0.5058, 0.9513], ["O", 0.7299, 0.8225, 0.8612], ["Al", 0.0329, 0.898, 0.7386], ["O", 0.3755, 0.2028, 0.9617], ["O", 0.5674, 0.3606, 0.6656], ["O", 0.1648, 0.3962, 0.8645], ["N", 0.5326, 0.1042, 0.7238], ["N", 0.3027, 0.4249, 0.9161], ["Ga", 0.7322, 0.3609, 0.6796], ["Al", 0.2029, 0.5026, 0.7322], ["Ga", 0.3439, 0.4986, 0.6366], ["O", 0.5127, 0.5056, 0.9622], ["Ga", 0.3074, 0.9242, 0.6412], ["O", 0.1421, 0.5766, 0.7089], ["Ga", 0.3025, 0.381, 0.8443], ["O", 0.4253, 0.907, 0.8346], ["O", 0.9345, 0.7426, 0.7158], ["Al", 0.0986, 0.5081, 0.8698], ["O", 0.1797, 0.5138, 0.7682], ["N", 0.6629, 0.5142, 0.7545], ["N", 0.6551, 0.6577, 0.9088], ["O", 0.1968, 0.6796, 0.8555], ["O", 0.7244, 0.6944, 0.8126], ["O", 0.9934, 0.4908, 0.6208], ["Ga", 0.7183, 0.2186, 0.7328], ["Al", 0.8476, 0.9135, 0.6421], ["Ga", 0.2437, 0.9732, 0.7886], ["O", 0.9698, 0.5887, 0.7513], ["O", 0.7978, 0.3965, 0.715], ["O", 0.6637, 0.8239, 0.9638], ["O", 0.6606, 0.708, 0.7042], ["N", 0.4886, 0.8365, 0.6771], ["O", 0.4867, 0.2949, 0.9149], ["O", 0.9976, 0.9976, 0.9622], ["Al", 0.3944, 0.201, 0.6594], ["O", 0.8355, 0.4977, 0.9149], ["Al", 0.9883, 0.1627, 0.7351], ["O", 0.2497, 0.2198, 0.6707], ["Ga", 0.5202, 0.8358, 0.6393], ["O", 0.2665, 0.231, 0.8701], ["Ga", 0.0619, 0.1329, 0.802], ["Al", 0.8428, 0.1449, 0.6818], ["Ga", 0.8621, 0.2355, 0.7971], ["Ga", 0.4908, 0.6867, 0.6951], ["O", 0.8939, 0.1087, 0.8193], ["O", 0.6666, 0.9489, 0.9128], ["Ga", 0.5725, 0.0456, 0.8955], ["O", 0.4957, 0.4874, 0.6194], ["O", 0.9484, 0.6458, 0.8096], ["O", 0.9931, 0.2982, 0.9125], ["O", 0.7537, 0.2584, 0.7693], ["Al", 0.2114, 0.5121, 0.9364], ["O", 0.3164, 0.1716, 0.6234], ["N", 0.6995, 0.1782, 0.6707], ["O", 0.0026, 0.2642, 0.667], ["N", 0.3152, 0.6799, 0.956], ["O", 0.2151, 0.7774, 0.7945], ["Ga", 0.453, 0.2784, 0.8763], ["O", 0.8299, 0.1858, 0.6181]]}, "definitions": "The barrier for holes is the channel's valence edge less the insulator's, and that for electrons is the insulator's conduction edge less the channel's. By our own rule, the glass's valence edge passes over one filled level for every 20 anions, which in oxides usually puts it 0.2 to 0.7 eV under the highest, and with nitrogen can put it further. Its conduction edge passes over up to as many empty levels that are spread over fewer than ten atoms.", "run_times": ["r²SCAN and HSE06 on the channel's crystal (4 atoms): 11 s on 16 vCPUs (Intel Xeon).", "melt, quench and vibrations of the glass with PET-MAD, 6 runs (125 atoms): 2,813 to 3,602 s each on 4 vCPUs (AMD EPYC).", "r²SCAN relaxation of the glass in the DFT code, 6 runs (125 atoms): 126 to 528 s each on 16 vCPUs (AMD EPYC, Intel Xeon).", "levels of the glass in the DFT code, once with HSE06 and twice with dielectric-dependent PBE0, 6 runs (125 atoms): 304 to 1,065 s each on 16 vCPUs (AMD EPYC, Intel Xeon).", "melt and quench of the insulator on the channel with PET-MAD, 10 runs (311 atoms): 1,189 to 2,128 s each on 16 vCPUs (AMD EPYC).", "r²SCAN relaxation of the stack in the DFT code, 10 runs (401 atoms): 389 to 1,259 s each on 16 vCPUs (AMD EPYC, Intel Xeon)."]}